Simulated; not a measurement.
{"film": "densified amorphous SiO₂", "guest": "Rh", "charge": "0", "method": "Plane-wave PAW DFT in our DFT code, at Γ, in fixed periodic cells with one added atom of the guest. Many starts were proposed by a learned potential, and r²SCAN found every structure here, with a cutoff of 330 eV, coarse grids and a held total spin. Energies are single points at those structures, with a free spin and the program's search for lower electronic states, in r²SCAN, r²SCAN+rVV10 and PBEsol at 570 eV, and in HSE06 and DD-PBE0 at 510 eV. (The cutoffs are smooth, and the program's warnings quote their upper ends, 10% higher.) Another method may prefer another site, spin or path than r²SCAN's. DD-PBE0 is PBE0 with 1/ε∞ of exact exchange, here 0.43. A full shell with a wide gap was tested for a magnetic state only in r²SCAN. There is no spin–orbit coupling, and no thermal or zero-point term. A cell's highest filled and lowest empty Kohn–Sham levels are given where they lie at the guest, shifted for its images, which can put them outside the gap.", "cells": "The film is modelled by 5 periodic cells, with no surface, which were chosen from 12 for a low energy and a wide gap. Each was built from chosen groups, with no dangling bond, by Wooten, Winer and Weaire's bond switching on our own rough springs, at a chosen 2.7 g/cm³, so its chemistry is assumed, and a deposited film has more defects. The learned potential PET-MAD-S 1.6 then relaxed each, with or without a brief anneal, and kept whichever of 40 or more local disturbances lowered it, and r²SCAN+rVV10 relaxed it to zero stress. This record uses 2 of them.", "check_against_measurements": "This film and charge haven't been checked. In the method's main check, which it missed, singly charged ions' barriers in SiO₂ and As₂Se₃ were about a quarter too low. Six looser comparisons were from 56% too low to 31% too high, and four disputed or doubtful measurements were missed by factors of 2 to 9.", "known_errors": "Cells' barriers scatter by a median 21% of their mean. A missed chain leaves a barrier too high, and a missed site too low. Searched twice as hard from another seed, 11 barriers under 2.8 eV moved by a mean of 7% (37% at worst). Higher ones are usually too high: 11 moved by a mean of 12% (39% at worst), mostly downwards. The RPA, at r²SCAN's structures, differed from 113 full shells' barriers by a mean of 4%, and VASP's r²SCAN from 14 barriers by 1%. In cells four times as large, 9 barriers at charge +1 moved by a mean of 1.4%, and 3 other saddles weren't found again. Real films have rarer and deeper traps, and other defects, than a few small cells do.", "film_alone": {"atoms_in_a_cell": {"Si": 40, "O": 80}, "density_g_per_cm3": 2.57, "r²SCAN_permittivity_at_Γ_as_a_median_of_three_cells": {"static": 4.32, "optical": 2.33}, "gap_at_Γ_eV": {"r²SCAN": 6.37, "r²SCAN+rVV10": 6.26, "PBEsol": 5.62, "HSE06": 7.54, "DD-PBE0": 10.23}}, "definitions": "A cell's barrier is the highest top on the lowest chain of hops found that takes the guest from its lowest site to a site at least 10 Å away, and counts from the lowest site. The search, in r²SCAN, pulled the guest from the low sites in many directions, ran elastic bands between some of them, converged the saddles that mattered, and relaxed to both sides of each. The other methods were run only at the first site and r²SCAN's one or two highest tops, so they can miss their own highest. It's that atom's own barrier, with no field and no other defect. The charge is the whole cell's, and the barrier has no correction for its images. The film's strain energy is that of its atoms as they stand, with the guest taken away, over the untouched film. Its lasting change compares the last site with the first, each emptied and relaxed. Two of the film's atoms count as bonded up to 0.33 Å over their covalent radii's sum, unless both are Si, Ge, B or P and they share two or more N, O or C neighbours. A bond is listed as broken or made only if their distance also changes by over 0.5 Å, and a metal's contacts with metals, Si or Ge aren't listed.", "this_charge's_mean_energy_over_the_stablest_at_mid-gap_eV": {"r²SCAN": 0.33, "HSE06": 0.76}, "mean_barrier_eV": {"r²SCAN": 1.09, "r²SCAN+rVV10": 1.1, "PBEsol": 1.18, "HSE06": 0.98, "DD-PBE0": 0.99}, "methods_spread_percent_of_r²SCAN's": 18, "methods_agree_on_the_cells'_order": true, "rates": {"about": "log₁₀ of the rate a second of such a move, from each method's mean barrier, with an assumed prefactor of 10¹³ a second, no field, and the film and the charge unchanged. An error of 0.2 eV is 1.5 powers of ten at 400 °C.", "100 °C": {"r²SCAN": -1.7, "r²SCAN+rVV10": -1.9, "PBEsol": -2.9, "HSE06": -0.2, "DD-PBE0": -0.4, "r²SCAN's_slowest_and_fastest_cells": [-6.2, 2.8]}, "400 °C": {"r²SCAN": 4.8, "r²SCAN+rVV10": 4.8, "PBEsol": 4.2, "HSE06": 5.7, "DD-PBE0": 5.6, "r²SCAN's_slowest_and_fastest_cells": [2.4, 7.3]}}, "by_cell": {"cell 1": {"search": "298 pulls and 17 bands met 110 sites and 29 converged saddles, in 7,651 force calls, of which the last 3,825 gained little or nothing.", "barrier_eV": {"r²SCAN": 1.42, "r²SCAN+rVV10": 1.43, "PBEsol": 1.6, "HSE06": 1.29, "DD-PBE0": 1.31}, "r²SCAN": {"lowest_site": {"film's_bonds_changed": {"broken": {"Si–O": 1}}, "neighbours_Å": "O 1.98, Si 2.23, O 2.38, O 2.45, O 2.51", "guest's_Bader_charge_e": 0.12, "cell's_moment_μB": 1.0, "guest's_Hirshfeld_moment_μB": 0.91, "highest_filled_level": {"over_the_film's_valence_edge_eV": 2.75, "share_on_the_guest": 0.72}, "lowest_empty_level": {"over_the_film's_valence_edge_eV": 4.52, "share_on_the_guest": 0.79}, "film's_strain_energy_eV": 5.34, "atoms_within_3.6_Å_of_the_guest_xyz": "O -0.24 0.48 -1.90; Si 2.11 -0.70 0.16; O -2.26 0.71 0.20; O 0.99 2.10 0.81; O -1.12 -0.33 2.22; Si -2.60 -0.08 1.59; O 2.70 0.20 1.45; Si 0.87 0.22 -3.00; O 2.18 -2.27 0.57; O -1.05 3.02 -0.53; O -1.25 -3.05 0.28; Si -2.45 2.29 -0.20; Si 0.46 3.34 -0.12; Si 2.37 1.76 1.65; O 1.08 -1.26 3.00; O 3.37 -0.50 -0.90; O 1.42 -1.32 -2.96"}, "highest_top": {"distance_from_the_lowest_site_Å": 6.5, "film's_bonds_changed_since_then": {"made": {"Si–O": 1}}, "neighbours_Å": "O 2.27, O 2.59", "guest's_Bader_charge_e": 0.13, "cell's_moment_μB": 1.0, "guest's_Hirshfeld_moment_μB": 1.03, "highest_filled_level": {"over_the_film's_valence_edge_eV": 5.27, "share_on_the_guest": 0.83}, "film's_strain_energy_eV": 0.13, "atoms_within_3.6_Å_of_the_guest_xyz": "O -1.77 -1.24 -0.70; O 1.66 -1.07 -1.68; O 1.75 1.99 -0.56; O 2.41 -0.91 0.89; O -2.29 0.02 1.70; Si -2.83 -0.51 0.27; O -0.67 2.20 -2.04; Si 2.90 -1.11 -0.64; Si 0.61 2.89 -1.35; O 0.81 -1.10 2.99; Si 1.95 -1.85 2.12; Si 0.79 -1.80 -2.85; O -0.33 -2.77 -2.20; Si -1.86 -2.44 -1.79"}, "hops": [{"top_eV": 1.14, "neighbours_at_the_top_Å": "O 2.09, O 2.38, O 2.56, O 2.58", "next_site_eV": 0.26, "neighbours_there_Å": "O 2.10, O 2.20, Si 2.25", "guest_moves_Å": 3.2, "film's_largest_move_Å": 1.7, "lesser_sites_passed": 4}, {"top_eV": 1.42, "neighbours_at_the_top_Å": "O 2.18, Si 2.30, O 2.54, O 2.56, O 2.63", "next_site_eV": 1.15, "neighbours_there_Å": "O 2.30, O 2.35, O 2.38, Si 2.46", "guest_moves_Å": 2.9, "film's_largest_move_Å": 0.5}, {"top_eV": 1.42, "neighbours_at_the_top_Å": "O 2.27, O 2.59", "next_site_eV": 0.66, "neighbours_there_Å": "O 2.06, Si 2.24, O 2.27, O 2.62, O 2.62", "guest_moves_Å": 2.8, "film's_largest_move_Å": 0.7, "lesser_sites_passed": 3}, {"top_eV": 1.27, "neighbours_at_the_top_Å": "O 2.01, O 2.17, O 2.48", "next_site_eV": 0.73, "neighbours_there_Å": "O 2.01, O 2.17, Si 2.26", "guest_moves_Å": 1.9, "film's_largest_move_Å": 1.1, "lesser_sites_passed": 1}, {"top_eV": 1.41, "neighbours_at_the_top_Å": "Si 2.21, O 2.30, O 2.32, O 2.37", "next_site_eV": 0.74, "neighbours_there_Å": "O 2.04, O 2.16, Si 2.25, O 2.59, O 2.63", "guest_moves_Å": 1.9, "film's_largest_move_Å": 0.3}, {"top_eV": 1.23, "top_is": "a site with next to no barrier beside it", "neighbours_at_the_top_Å": "O 2.01, O 2.13, Si 2.27, O 2.68", "next_site_eV": 1.23, "neighbours_there_Å": "O 2.01, O 2.13, Si 2.27, O 2.68", "guest_moves_Å": 1.1, "film's_largest_move_Å": 0.3}], "film's_bonds_changed_at_the_end": {"made": {"Si–O": 1}}, "lasting_change_in_the_film_eV": 0.0}}, "cell 2": {"search": "199 pulls and 24 bands met 70 sites and 17 converged saddles, in 4,524 force calls, of which the last 3,743 gained little or nothing.", "barrier_eV": {"r²SCAN": 0.76, "r²SCAN+rVV10": 0.77, "PBEsol": 0.76, "HSE06": 0.68, "DD-PBE0": 0.67}, "r²SCAN": {"lowest_site": {"film's_bonds_changed": {"broken": {"Si–O": 1}}, "neighbours_Å": "O 1.96, O 2.13, Si 2.17, O 2.52", "guest's_Bader_charge_e": -0.03, "cell's_moment_μB": 1.0, "guest's_Hirshfeld_moment_μB": 0.9, "highest_filled_level": {"over_the_film's_valence_edge_eV": 2.69, "share_on_the_guest": 0.66}, "lowest_empty_level": {"over_the_film's_valence_edge_eV": 3.92, "share_on_the_guest": 0.82}, "film's_strain_energy_eV": 4.85, "atoms_within_3.6_Å_of_the_guest_xyz": "O 0.49 0.31 1.87; O -0.56 -0.04 -2.05; Si 2.07 -0.12 -0.64; O -2.36 -0.84 -0.23; Si -2.00 -0.81 -1.79; Si 0.24 1.85 2.20; O 2.05 -0.08 -2.29; O 2.93 1.19 -0.20; O 2.77 -1.57 -0.31; Si 0.71 -0.31 -3.13; O -0.61 3.11 -0.87; O 0.95 2.94 1.20; O -2.49 -0.57 2.25; O -1.38 2.20 2.26; Si -3.42 -0.48 0.95"}, "highest_top": {"distance_from_the_lowest_site_Å": 4.3, "film's_bonds_changed_since_then": {"made": {"Si–O": 1}}, "neighbours_Å": "O 2.27, O 2.28, Si 2.46, O 2.53, O 2.68", "guest's_Bader_charge_e": 0.13, "cell's_moment_μB": 1.0, "guest's_Hirshfeld_moment_μB": 0.96, "highest_filled_level": {"over_the_film's_valence_edge_eV": 4.22, "share_on_the_guest": 0.86}, "lowest_empty_level": {"over_the_film's_valence_edge_eV": 5.58, "share_on_the_guest": 0.81}, "film's_strain_energy_eV": 0.71, "atoms_within_3.6_Å_of_the_guest_xyz": "O -2.19 -0.51 -0.30; O 0.73 -0.87 -1.97; Si 1.13 0.75 2.05; O -0.03 1.88 1.68; O 2.42 0.35 1.09; Si -1.80 -2.12 -0.30; O 0.45 -0.51 2.85; O 1.91 1.43 -1.82; Si 2.05 -0.06 -2.43; O -1.95 1.56 -1.98; O -0.98 -2.67 -1.59; Si -2.94 0.38 -1.47; O -1.38 -2.91 1.07; O -0.88 3.31 -0.27; Si 0.24 -2.31 -2.54"}, "hops": [{"top_eV": 0.71, "neighbours_at_the_top_Å": "O 2.03, Si 2.26, O 2.33", "next_site_eV": 0.29, "neighbours_there_Å": "O 2.32, O 2.35, Si 2.35, O 2.38", "guest_moves_Å": 1.6, "film's_largest_move_Å": 0.9, "lesser_sites_passed": 2}, {"top_eV": 0.74, "top_is": "the highest point of a pull or a band, as no saddle converged", "neighbours_at_the_top_Å": "O 2.11, O 2.16", "next_site_eV": 0.13, "neighbours_there_Å": "O 2.11, Si 2.25, O 2.36, O 2.47", "guest_moves_Å": 3.3, "film's_largest_move_Å": 0.7, "lesser_sites_passed": 1}, {"top_eV": 0.76, "neighbours_at_the_top_Å": "O 2.27, O 2.28, Si 2.46, O 2.53, O 2.68", "next_site_eV": 0.26, "neighbours_there_Å": "O 2.20, Si 2.38, O 2.38, O 2.44, O 2.67", "guest_moves_Å": 1.5, "film's_largest_move_Å": 0.9}, {"top_eV": 0.68, "neighbours_at_the_top_Å": "O 2.04, O 2.24, Si 2.39", "next_site_eV": 0.15, "neighbours_there_Å": "O 2.28, O 2.33, Si 2.35, O 2.45", "guest_moves_Å": 3.1, "film's_largest_move_Å": 0.3, "lesser_sites_passed": 2}, {"top_eV": 0.72, "neighbours_at_the_top_Å": "O 2.29, O 2.36, Si 2.42, O 2.47", "next_site_eV": 0.04, "neighbours_there_Å": "O 2.10, O 2.26, Si 2.28", "guest_moves_Å": 1.5, "film's_largest_move_Å": 0.5}, {"top_eV": 0.73, "neighbours_at_the_top_Å": "Si 2.27, O 2.36, O 2.46, O 2.61", "next_site_eV": 0.57, "neighbours_there_Å": "O 2.19, O 2.34, O 2.35, Si 2.36", "guest_moves_Å": 2.3, "film's_largest_move_Å": 0.3, "lesser_sites_passed": 1}], "film's_bonds_changed_at_the_end": {"made": {"Si–O": 1}}, "lasting_change_in_the_film_eV": 0.0}}}, "run_times": ["further relaxations at one charge, in r²SCAN at the searches' cutoff, in our DFT code, 2 runs (121 atoms): 113 to 114 s each on one H100.", "a stretch of the search for hops, in r²SCAN at the searches' cutoff, in our DFT code, 2 runs (121 atoms): 1,583 to 2,247 s each on one H100.", "bands that could complete a lower chain, in r²SCAN at the searches' cutoff, in our DFT code (121 atoms): 71 s on one H100.", "single points in r²SCAN, with the search for lower states, in our DFT code, 6 runs (120 to 121 atoms): 249 to 698 s each on 8 vCPUs (AMD EPYC 9755).", "single points in r²SCAN, then r²SCAN+rVV10, then PBEsol, with the search for lower states, in our DFT code, 6 runs (121 atoms): 203 to 352 s each on 8 vCPUs (AMD EPYC 9755).", "single points in HSE06, then DD-PBE0, with the search for lower states, in our DFT code, 6 runs (121 atoms): 29 to 42 s each on one H100.", "relaxations of the film with the guest taken out, in r²SCAN at the searches' cutoff, in our DFT code, 2 runs (120 atoms): 129 to 171 s each on 4 vCPUs (AMD EPYC 9755)."]}